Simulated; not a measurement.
{"formula": "EuAu2GaAl", "space_group": "P4/nmm", "property": "Mössbauer parameters", "of": {"nucleus": "151Eu"}, "method": {"name": "r²SCAN", "program": "dft", "known_error": "In our tests its isomer shifts missed 26 measured ones by 1.3 mm/s on average, of a range of 14."}, "notes": ["The parameters are for atoms at rest. Velocities are for the γ ray of 21.54 keV. The coupling is eQVzz, for the ground level's tabulated quadrupole moment Q of +903 mb (Stone, IAEA, INDC(NDS)-0833, 2021).", "The isomer shift is against EuF₃, from the density at the nucleus by a straight line that is fitted to the measured shifts of 26 sites. It spreads the shifts of Eu(II) about half as widely again as they are measured. For Eu(III) it has held only in oxides and a fluoride. Beside Cl and Br, r²SCAN left that ion partly divalent, and its shift 4 mm/s too low. We haven't compared this nucleus's calculated couplings with measured ones.", "Spin–orbit coupling is left out, which can move the gradients at and beside Eu and Au. In our tests it moved some heavy elements' by next to nothing, and Bi's in Bi₂Se₃ by over half.", "The gradients are those of the magnetic state, whose order, uneven filling of the orbitals or slight distortion can give a site a gradient or an asymmetry that the structure's symmetry forbids.", "In a metal, Eu that is really trivalent or of intermediate valence can come out too nearly divalent, with a shift that is several mm/s too low.", "The remaining notes are on the crystal's structure and ground state.", "r²SCAN puts Eu's filled 4f levels too high, which narrows the gap of a compound of divalent Eu or closes it, and its volume can be 5% too small.", "r²SCAN can choose the wrong magnetic order in a metal."], "caution": "The crystal's structure or ground state is in some doubt; see the notes after the results.", "values": {"sites": {"Eu": {"isomer_shift_mm_per_s": -9.5, "quadrupole_coupling_mm_per_s": 5.89, "Vzz_1e21_V_per_m2": 4.69, "asymmetry": 0.01, "Vzz_axis": "along c"}}}, "structure": {"origin_choice": 2, "cell": {"a": 4.396, "c": 10.668}, "sites": [["Eu", "2c", 0.25, 0.25, 0.2462], ["Au", "2a", 0.75, 0.25, 0], ["Au", "2c", 0.25, 0.25, 0.6283], ["Ga", "2c", 0.25, 0.25, 0.8672], ["Al", "2b", 0.75, 0.25, 0.5]], "relaxed_in": "r²SCAN", "starting_structure": "a calculated one from the Open Quantum Materials Database"}, "ground_state": {"method": "r²SCAN", "program": "dft", "energy_above_hull_meV_per_atom": 0, "magnetic_order": "antiferromagnetic"}, "notes_on_the_results": {"notes": ["No hyperfine field is given, since in our tests at Eu and Gd its contact part was 3 to 8 times the whole measured field.", "The remaining notes are on the crystal's structure and ground state.", "Spin–orbit coupling takes the ground state's density of states at the Fermi level from 0.63 to 0.89 per eV per atom. So large a change may come from a sharp peak, and is then unreliable."]}, "run_times": {"this_property": ["r²SCAN single point with electric field gradients, 2 runs (20 atoms, spin-polarised): 72 s (216 k-points) and 2.2 min (486 k-points) on 16 vCPUs (Intel Xeon)."]}}